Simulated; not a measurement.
{"step": "CH2NH* → CHNH* + H*", "face": "Mo(321)", "about": "Part of a network of reactions for the thermal atomic layer deposition of Mo on itself. The slab was cut from the crystal at rev-vdW-DF2's lattice (a = 3.149 Å), and is 8.2 Å thick, with its lowest 45% of atoms held. It has narrow (110) terraces, between close-packed steps. In rev-vdW-DF2's tests of this slab with Cl, CO and an adatom, a finer k-mesh than the energies' moved an energy of adsorption by up to 0.02 eV (0.9%), a wider cell (where the site was the same) by 0.010 eV (0.5%), and more held layers by 0.007 eV (0.4%), where the percentages are of those energies' mean size.", "method": "Plane-wave PAW DFT in our DFT code. rev-vdW-DF2 made the structures and vibrations, from starts that learned potentials proposed, and r²SCAN+rVV10, optB88-vdW and RPBE are single points on those structures. optB88-vdW is close kin to rev-vdW-DF2, so their agreement shows little, and RPBE has no dispersion, so it binds large fragments too weakly. A star marks what is adsorbed. Each fragment is alone in its cell on a clean face, where a film that grows is crowded and rough. Energies are electronic, with no zero-point energy unless they say so. The slab is Mo66, with its lowest 30 atoms held, in a cell of 1.11 nm² by 25 Å, with a dipole correction. Its k-mesh is 2×2 shifted for structures and 3×3 for energies, which are extrapolated from a Gaussian smearing of 0.2 eV. Each energy had a search for lower electronic states. rev-vdW-DF2's also tested for a magnet, and the other methods have spin only where it found one. Wavenumbers are with the slab held still, so by the reduced mass the stretch of a bond to one of its atoms is too low, by up to about half where that atom is much the lighter. Reactants and products are each at their lowest found, and apart, from runs that aren't among those timed here. Free molecules and solids were relaxed in rev-vdW-DF2 too, in cells and meshes of their own, and each method has one cutoff for them and the slab. Atoms count as bonded within 1.22 times the sum of their covalent radii plus 0.1 Å, and hollows of different stacking aren't told apart.", "search": "The learned potential PET-MAD began 18 scans and 40 guesses with the bonds half made, and refined the lowest, which it also tried at 24 other places. Another learned potential climbed from 32 copies of the lowest tops. DFT tried 3 of the lowest paths, and a lower one may exist. Moves between sites and conformers are taken to be faster than the step. One calculator jumped between all these structures, which is the likely cause of any warning on its trajectory's energy.", "known_errors": ["Against 15 barriers of small molecules on Ru, Rh, Ir and NiAl, derived from measurements (three are those of functionals that match molecular beams, one of them RPBE), the mean absolute error was 0.41 eV (46% of the mean size) in rev-vdW-DF2, 0.50 (55%) in r²SCAN+rVV10, 0.35 (39%) in optB88-vdW and 0.16 (18%) in RPBE. On average rev-vdW-DF2 put the 7 from the gas 0.56 eV (77%) too low, the 5 splittings on the surface 0.29 eV (31%) too low and the 3 recombinations 0.28 eV (22%) too high. In rev-vdW-DF2, 29 differences between them of over 0.2 eV (0.87 on average) were 58% off, and 86% had the right sign. So rev-vdW-DF2 missed our pass mark (0.2 eV and 25%, with differences under 50% off and 85% right in sign). RPBE met it. Trends between faces are barely tested. No measured case had a halogen, a precursor or a large ligand, or was on Mo or a silicide.", "A random 162 steps were searched again on PET-MAD alone, about three times as hard and from another seed. In rev-vdW-DF2 its top was over 0.1 eV lower (about 14% of a typical barrier) in 24, and that much higher in 11. Only 10 of the lower ones were converged saddles that lead to the products, and those were at most 0.5 eV lower.", "As a test of the program alone, VASP made r²SCAN+rVV10 single points on the same structures for 1099 steps of smaller fragments without spin. Its barriers differed from our DFT code's by a mean 0.004 eV (0.6% of their mean size), and by at most 0.03."], "outcome": "The top is a saddle that was converged on DFT's forces, with a negative curvature along its mode. DFT relaxations from its two sides gave the structures before and after it. Those could stop at 0.05 eV/Å, so either may be a shelf and no true minimum.", "top_above_the_reactants_eV": {"rev-vdW-DF2": 0.45, "r²SCAN+rVV10": 0.49, "optB88-vdW": 0.47, "RPBE": 0.47, "range": "0.04 eV, 9% of their mean size (0.04 eV without RPBE)"}, "top_above_the_free_molecule_eV": {"rev-vdW-DF2": -2.23, "r²SCAN+rVV10": -2.47, "optB88-vdW": -2.11, "RPBE": -1.38, "range": "1.09 eV, 53% of their mean size (0.36 eV without RPBE)", "signs": "agree"}, "reaction_energy_eV": {"rev-vdW-DF2": -0.46, "r²SCAN+rVV10": -0.55, "optB88-vdW": -0.44, "RPBE": -0.42, "range": "0.13 eV, 28% of their mean size (0.11 eV without RPBE)", "signs": "agree"}, "rates": {"about": "By transition-state theory, at kT/h over the highest in free energy of the top and the two sides, with no tunnelling, diffusion or count of equivalent paths. Where two fragments meet, a constant is per site, and is to be multiplied by both coverages. The adsorbate's atoms vibrate harmonically on a rigid slab, with imaginary modes and those under 50 cm⁻¹ raised to that, which understates the entropy of what is loosely bound.", "°C": [200, 300, 400], "forward": {"rev-vdW-DF2_zero_point_change_to_the_top_eV": -0.13, "rev-vdW-DF2_prefactor_over_the_top_at_300_°C_per_s": "1.0e+13", "log10_rate_constant_per_s": {"rev-vdW-DF2": [9.5, 10.2, 10.7], "r²SCAN+rVV10": [9.1, 9.8, 10.3], "optB88-vdW": [9.3, 10.0, 10.5], "RPBE": [9.3, 10.0, 10.5], "range": [0.4, 0.4, 0.4], "range_without_RPBE": [0.4, 0.4, 0.4]}}, "backward": {"rev-vdW-DF2_zero_point_change_to_the_top_eV": -0.02, "rev-vdW-DF2_prefactor_over_the_top_at_300_°C_per_s": "7.6e+12", "log10_rate_constant_per_s": {"rev-vdW-DF2": [3.4, 5.1, 6.3], "r²SCAN+rVV10": [2.0, 3.9, 5.3], "optB88-vdW": [3.4, 5.1, 6.3], "RPBE": [3.5, 5.2, 6.4], "range": [1.5, 1.3, 1.1], "range_without_RPBE": [1.4, 1.2, 1.0]}}, "from_the_gas": {"about": "Of an ideal gas that is trapped at every collision, and then either leaves or takes this step, on 15 sites a nm².", "collisions_per_site_and_s_at_10_Pa": [15000.0, 14000.0, 13000.0], "log10_chance_per_collision": {"rev-vdW-DF2": [0.0, 0.0, 0.0], "r²SCAN+rVV10": [0.0, 0.0, 0.0], "optB88-vdW": [0.0, 0.0, 0.0], "RPBE": [0.0, 0.0, 0.0], "range": [0.0, 0.0, 0.0], "range_without_RPBE": [0.0, 0.0, 0.0]}}}, "in_rev-vdW-DF2": {"apart": {"CH2NH*": "C to 3 Mo; H to 1 Mo; N to 2 Mo", "CHNH*": "C to 3 Mo; N to 3 Mo", "H*": "H to 2 Mo"}, "along_the_path": {"before": {"eV_against_the_top_on_the_structures_mesh": -0.47, "parting_C1–H2_Å": 1.15, "bonded": "C to 3 Mo; H to 1 Mo; N to 2 Mo"}, "top": {"eV_against_the_top_on_the_structures_mesh": 0.0, "parting_C1–H2_Å": 1.66, "bonded": "C to 3 Mo; H to 1 Mo; N to 2 Mo"}, "after": {"eV_against_the_top_on_the_structures_mesh": -0.78, "parting_C1–H2_Å": 3.21, "bonded": "C to 3 Mo; H to 3 Mo; N to 2 Mo"}}, "at_the_top": {"bonds_to_the_slab_Å": {"C1–Mo(s)": [2.16, 2.41, 2.65], "H2–Mo(s)": [1.79], "N4–Mo(s)": [2.17, 2.17]}, "own_bonds_Å": {"C1–H3": 1.1, "C1–N4": 1.41, "N4–H5": 1.03}, "bader_charge_e": -1.02, "bader_charges_e": {"C1": -0.07, "H2": -0.18, "H3": 0.05, "N4": -1.19, "H5": 0.37}, "work_function_eV": {"clean": 4.45, "with_it": 4.06}, "d_band_centre_of_the_bonded_atoms_when_clean_eV": -0.18, "largest_move_of_a_slab_atom_Å": 0.14, "wavenumbers_cm-1": "906i 173 229 320 441 499 577 679 825 1043 1075 1250 1645 2963 3339", "structure_Å": "C1 0.00 0.00 1.18; H2 -1.62 0.33 0.99; H3 -0.07 -0.76 1.97; N4 0.57 1.23 1.56; H5 0.82 1.35 2.55; Mo(s) 0.99 -1.61 -0.67; Mo(s) -1.03 0.22 -0.70; Mo(s) 2.00 0.69 0.02; Mo(s) 0.00 2.71 0.09"}}, "notes": ["No barrier was sought between the gas and its adsorbed state."], "run_times": ["a search for a fragment's poses with the learned potential PET-MAD (71 atoms): 92 s on 16 vCPUs (AMD EPYC).", "a search for a step's saddles with the learned potential PET-MAD (71 atoms): 646 s on 16 vCPUs (AMD EPYC).", "rev-vdW-DF2 search for a saddle and its ends in our DFT code, with the learned potential PET-MAD choosing the steps (71 atoms): 740 s on 16 vCPUs (AMD EPYC).", "rev-vdW-DF2 relaxation of a slab in our DFT code (66 atoms): 29 s on 16 vCPUs (AMD EPYC).", "rev-vdW-DF2 single point on a slab in our DFT code, with a search for lower electronic states, 3 runs (66 to 71 atoms): 16 to 598 s each on 16 vCPUs (AMD EPYC, Intel Xeon).", "r²SCAN+rVV10 single point on a slab in our DFT code, with a search for lower electronic states, 2 runs (66 to 71 atoms): 117 to 162 s each on 16 vCPUs (AMD EPYC).", "optB88-vdW single point on a slab in our DFT code, with a search for lower electronic states, 2 runs (66 to 71 atoms): 36 to 58 s each on 16 vCPUs (AMD EPYC).", "RPBE single point on a slab in our DFT code, with a search for lower electronic states, 2 runs (66 to 71 atoms): 34 to 42 s each on 16 vCPUs (AMD EPYC).", "searches for saddles and their ends with a learned potential, and not DFT (71 atoms): 21 s on one shared H100.", "rev-vdW-DF2 force constants of an adsorbate by finite differences in our DFT code (71 atoms): 394 s on 16 vCPUs (AMD EPYC)."]}